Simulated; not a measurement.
{"formula": "Cu2MgV2O8", "space_group": "P2_1/c", "property": "orbital make-up of the electronic states", "method": {"name": "r²SCAN+U (U = 3 eV on Cu and 1 eV on V), with Löwdin's projections of the states", "program": "our DFT code", "known_error": "In our tests on eleven compounds of Cr to Ni, VASP's U, which acts on other orbitals than our DFT code's, gave the d states 1 to 9 points more of the valence edge, in one made the lowest empty state another band's, and moved the d states' centre up by up to 0.4 eV and the anion's p down by up to 0.6 in the five where those were compared, while another choice of orbitals often changes a share by 10 to 60% of itself."}, "notes": ["Our DFT code projects the states on free atoms' orbitals, made orthogonal by Löwdin's method, and our own script averages over energy, so counts and shares are approximate.", "A shell's centre is the mean energy of the middle 80% of its filled states, over all its element's atoms, and its marks are the means around their 10% and 90% points. Its count includes its share of the bonds, so a formally empty shell has one too.", "What a shell has below the lowest energy that is counted, as in the 2s bands of N, O and F, is left out, so its count can be short.", "Energies are from the valence-band top, and states are counted down to −12 eV. A shell may have gaps between its marks, so its centre is a mean and needn't be a level. Weight in a distant band can pull a mark far out, and the centre too.", "The U lowers the filled states of the shell that it acts on and raises the empty ones, so these figures depend on its size.", "The shares of the highest filled and the lowest empty state are means over any states that are degenerate with them. Those within 0.3 eV can differ, since a flatter band nearby can outweigh that state.", "The rest of the states lies in shells that aren't named, such as most elements' outer s, or in no orbital, as between the atoms. Most metals' empty p shells aren't projected on, so their neighbours' counts and shares take in part of that weight.", "The remaining notes are on the crystal's structure and ground state.", "In our tests on ten oxides and oxychlorides of divalent Cu, the gap in r²SCAN with a U missed measured ones by 0.4 eV on average, and was from 1.0 too narrow to 0.4 too wide.", "r²SCAN+U can choose the wrong magnetic order, or give one to a crystal that really has none."], "caution": "The crystal's structure or ground state is in some doubt; see the notes after the results.", "values": {"filled_shells": {"Cu 3d": {"electrons_per_atom": 9.1, "centre_eV": -3.28, "lower_mark_eV": -5.3, "upper_mark_eV": -1.2}, "V 3d": {"electrons_per_atom": 2.9, "centre_eV": -3.41, "lower_mark_eV": -5.1, "upper_mark_eV": -1.5}, "O 2p": {"electrons_per_atom": 5.0, "centre_eV": -2.61, "lower_mark_eV": -4.9, "upper_mark_eV": -0.6}}, "shares_within_0.3_eV_of_the_valence_band_top_percent": {"O 2p": 79, "Cu 3d": 17, "V 3d": 2, "the rest": 2}, "shares_within_0.3_eV_of_the_conduction_band_bottom_percent": {"Cu 3d": 57, "O 2p": 21, "V 3d": 17, "the rest": 6}, "shares_of_the_highest_filled_state_percent": {"O 2p": 79, "Cu 3d": 17, "V 3d": 2, "the rest": 2}, "shares_of_the_lowest_empty_state_percent": {"Cu 3d": 56, "V 3d": 21, "O 2p": 18, "the rest": 6}}, "structure": {"cell": {"a": 6.445, "b": 8.261, "c": 11.584, "beta": 90.29}, "sites": [["Cu", "4e", 0.1239, 0.0567, 0.376], ["Cu", "4e", 0.2639, 0.6851, 0.3726], ["Mg", "4e", 0.3875, 0.162, 0.95], ["V", "4e", 0.1085, 0.5856, 0.6333], ["V", "4e", 0.3958, 0.0396, 0.653], ["O", "4e", 0.0096, 0.0992, 0.1414], ["O", "4e", 0.0787, 0.2155, 0.9152], ["O", "4e", 0.1631, 0.5116, 0.0941], ["O", "4e", 0.1863, 0.6311, 0.7742], ["O", "4e", 0.31, 0.575, 0.5304], ["O", "4e", 0.3749, 0.0383, 0.7975], ["O", "4e", 0.4179, 0.105, 0.3849], ["O", "4e", 0.4623, 0.2322, 0.6055]], "relaxed_in": "r²SCAN+U (U = 3 eV on Cu and 1 eV on V)", "starting_structure": "a measured one from the Crystallography Open Database"}, "ground_state": {"method": "r²SCAN+U", "program": "our DFT code", "energy_above_hull_meV_per_atom": 0, "magnetic_order": "antiferromagnetic"}, "notes_on_the_results": {"notes": ["The remaining notes are on the crystal's structure and ground state.", "The electrons with a U may settle in several states, and this is the lowest that a search found in this cell."]}, "run_times": {"this_property": ["Our DFT code, r²SCAN+U single point with density of states (52 atoms, 36 k-points, 315-point k-mesh for the density of states, spin-polarised): 9.0 min on 16 vCPUs (AMD EPYC)."]}}